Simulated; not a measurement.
{"formula": "MgZnSe2", "space_group": "Pmn2_1", "property": "Pockels effect", "method": {"name": "r²SCAN perturbation theory for χ⁽²⁾, the Raman tensors and the Born charges, and r²SCAN+rVV10 finite displacements for the vibrations at Γ, in a clamped cell at 0 K and at low optical frequency", "program": "The DFT code, with our own scripts for combining those by Veithen, Gonze and Ghosez's formula", "known_error": "In our tests on ten bulk crystals with gaps over 1.5 eV in r²SCAN, a main entry was typically 16% from the measured one and 0.6 to 1.3 times it, but three or four times off against films of AlN and GaN, and other entries were rougher."}, "notes": ["r is in Voigt's notation, with x, y and z along a, b and c. Symmetry gives the entries that aren't listed, and all change sign in the inverted crystal.", "Each largest value is over all polarisations of the light and directions of the field. The field's sense, which isn't given, is the one that makes r positive, and its parts' signs follow that.", "A field E changes the refractive index n by −n³rE/2.", "The remaining notes are on the crystal's structure and ground state.", "The gap in r²SCAN+rVV10 is typically 20 to 30% too narrow, by our tests."], "values": {"largest_r_pm_per_V": 1.8, "largest_n3r_pm_per_V": 21.6, "largest_n3r_over_the_permittivity_along_the_field_pm_per_V": 2.71, "of_the_largest_r": {"light_polarised": "at θ = 58° from z and φ = 0° from x", "field": "at θ = 47° from z and φ = 0° from x", "electrons_part_pm_per_V": 1.82, "ions_part_pm_per_V": -0.02, "clamped_permittivity_along_the_field": 7.96, "vibrations_that_give_most": [{"frequency_cm-1": 286, "part_pm_per_V": -0.19, "kinetic_energy": "76% on Mg and 24% on Se"}, {"frequency_cm-1": 93, "part_pm_per_V": 0.1, "kinetic_energy": "58% on Se, 29% on Zn and 14% on Mg"}, {"frequency_cm-1": 280, "part_pm_per_V": -0.06, "kinetic_energy": "79% on Mg and 21% on Se"}]}, "r_pm_per_V": {"r13": 1.66, "r51": 1.47, "r23": -1.29, "r42": -1.26, "r33": 0.05}, "electrons_parts_pm_per_V": {"r13": 1.55, "r51": 1.58, "r23": -1.42, "r42": -1.4, "r33": 0.07}, "ions_parts_pm_per_V": {"r13": 0.11, "r51": -0.11, "r23": 0.13, "r42": 0.15, "r33": -0.02}, "refractive_indices_for_light_polarised": {"along a": 2.295, "along b": 2.266, "along c": 2.275}}, "structure": {"cell": {"a": 4.08, "b": 8.203, "c": 5.783}, "sites": [["Mg", "2a", 0, 0.1315, 0], ["Zn", "2a", 0, 0.6188, 0.004], ["Se", "2a", 0, 0.3832, 0.264], ["Se", "2a", 0, 0.8679, 0.2374]], "relaxed_in": "r²SCAN+rVV10", "starting_structure": "a calculated one from the Alexandria database"}, "ground_state": {"method": "r²SCAN+rVV10", "program": "dft", "energy_above_hull_meV_per_atom": 25, "magnetic_order": "none"}, "notes_on_the_results": {"notes": ["The electrons' response keeps r²SCAN's own gap, which is about 2.5 eV on its k-mesh, though a mesh can miss the band edges. The cell is clamped, as above its acoustic resonances, so the part that a piezoelectric strain adds is left out.", "The product n³r is largest for about the same light and field as r.", "The ratio of n³r to the clamped permittivity along the field is largest for about the same light and field as r."]}, "run_times": {"this_property": ["r²SCAN DFPT Raman tensors and χ⁽²⁾ with their ground state (8 atoms, 72 k-points, 648-point k-mesh for the density and further k-points of its own for the field's response): 5.8 min on 16 vCPUs (AMD EPYC).", "r²SCAN+rVV10 finite-difference Γ-point phonons with their ground state (8 atoms, 80 k-points): 2.3 min on 16 vCPUs (Intel Xeon).", "r²SCAN DFPT permittivity and Born charges with their ground state (8 atoms, 80 k-points, 350-point k-mesh for the density and further k-points of its own for the field's response): 69 s on 16 vCPUs (Intel Xeon).", "Together these used 2.5 vCPU-hours."]}}